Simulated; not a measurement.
{"formula": "SrAgSF", "space_group": "P4/nmm", "property": "point defect", "of": {"defect": "O on F's site"}, "method": {"name": "r²SCAN supercell at one k-point, searched from several starting structures in PBEsol, relaxed in VASP, given its energies by single points in our DFT code, corrected for its size, and set against HSE06's band edges", "program": "VASP 6.6.1 for the supercells' structures, with our DFT code for their energies, our DFT code for the band edges and the permittivity, and pydefect 0.10.1 for the correction", "known_error": "Twenty-four acceptors' levels were 0.26 eV from measured ones on average, and mostly too deep, and localised holes were up to 0.8 eV too deep; formation energies were 0.5 eV off for Schottky and Frenkel pairs, nearly all in halides, and a like calculation of neutral oxygen vacancies was 0.8 eV off. All those tests but the oxygen vacancies' had VASP's energies for the supercells, and not our DFT code's. The cells weren't relaxed again in our DFT code, which would usually change the energies only slightly."}, "notes": ["Charges from +1 to −1 were calculated, in a supercell of 64 atoms whose images lie 11.5 Å apart. There, at one mean-value k-point, away from Γ, VASP relaxed eight defect structures with PBEsol, and then, with r²SCAN, the best at each charge that the defect held. A relaxation stops, often at its first step in the second functional, once it is predicted to gain under 4 meV more in the first or 8 meV in the second, and that gain is counted. One that runs out of steps may have up to 50 meV left. The size correction (after Kumagai and Oba) uses a static permittivity of 11 to 26 by axis.", "Only the nearest neighbours are listed, so longer bonds may be left out.", "The remaining notes are on the crystal's structure and ground state.", "r²SCAN puts Cu's and Ag's filled d levels too high, so such a compound's gap is typically 0.6 to 1.1 eV too narrow, and can close."], "caution": "Some of these results are doubtful; see the notes after them.", "values": {"host_band_gap_eV": 2.32, "stable_charges": [0, -1], "further_charges_may_be_stable": true, "transition_levels": [{"charges": "0/-1", "above_valence_band_eV": 0.28, "below_conduction_band_eV": 2.04}], "formation_energy_with_fermi_level_at_valence_band_top_eV": {"0": 2.0, "-1": 2.27}, "formation_energy_with_fermi_level_in_mid_gap_eV": 1.11, "growth_for_these_energies": {"favours_the_defect": "most", "chemical_potentials_from_elements_at_0_K_eV": {"O": -2.4, "F": -4.15}, "in_equilibrium_with": ["elemental Ag", "solid SrS from the Materials Project", "solid SrSO₄ from the Materials Project"]}, "unpaired_electrons": {"0": 1, "-1": 0}}, "structure": {"origin_choice": 2, "cell": {"a": 4.066, "c": 9.117}, "sites": [["Ag", "2a", 0.75, 0.25, 0], ["Sr", "2c", 0.25, 0.25, 0.345], ["S", "2c", 0.25, 0.25, 0.8067], ["F", "2b", 0.75, 0.25, 0.5]], "relaxed_in": "r²SCAN", "starting_structure": "a calculated one from the Materials Project"}, "ground_state": {"method": "r²SCAN", "program": "our DFT code", "energy_above_hull_meV_per_atom": 0, "magnetic_order": "none"}, "notes_on_the_results": {"notes": ["The perfect crystal gains by a distortion that a defect or a carrier set off in another calculation, so it is probably unstable at 0 K, and these numbers are for the undistorted form.", "Aligned by the mean electrostatic potential, HSE06's valence-band top lies 0.47 eV below r²SCAN's, and its conduction-band bottom 0.16 eV above r²SCAN's, whose gap is 1.69 eV with the supercell's settings. Unless it is said below, a deep level stays put while those edges move, so its depth changes by that edge's shift.", "The formation energies and levels are from single points in our DFT code with r²SCAN, at the same k-point, on the structures that VASP relaxed: the perfect cell's and the defect's at a charge of −1, and also as the trapped hole distorts it. The elements' energies are our DFT code's too, as the chemical potentials are. The structures, the spins, the orbitals that decide which states count and the relaxation that follows a capture are VASP's. So are r²SCAN's own gap and band edges above.", "At the level (0/−1) the hole is localised on a single O (one with 4 Sr neighbours), though it is at the point of spreading. Its energy is taken from the orbital that it empties, in the distorted cell with that orbital filled, since r²SCAN would spread it out, and moves with the valence-band top from r²SCAN to HSE06. It isn't known whether the defect can turn positive, since no starting structure put a second hole into the first one's distortion.", "At a charge of −1, it has 4 Sr at 2.36 Å and 4 F at 2.96 Å, where F had 4 Sr at 2.48 Å and 4 F at 2.88 Å. At a charge of 0 the defect has the localised hole. 79% of its orbital is on one O. The O's 4 bonds to Sr, of 2.36 Å, lengthen by between 0.11 and 0.16 Å.", "At a charge of 0 the defect can capture an electron from the conduction-band bottom, which frees 2.04 eV. Its luminescence isn't settled, since no structure was found in which the atoms are at rest and the carrier is still tightly trapped in the same way.", "F₂ and O₂ are taken as no richer than at 1000 K and 1 bar, and all else is at 0 K. With the Fermi level less than 0.05 eV below the conduction-band bottom its energy is below zero, so it would form until it had pushed the Fermi level back.", "Another form of this crystal is 3 meV per atom lower, so this one may be unstable to a distortion that this supercell can't hold."]}, "run_times": {"this_property": ["Our DFT code, r²SCAN single point, 4 runs: from 5 s (8 atoms, 64 k-points) to 1.7 min (64 atoms, 1 k-point) on 4 vCPUs, summing to 2.8 min.", "Our DFT code, HSE06 single point (8 atoms, 64 k-points): 16 s on 16 vCPUs (AMD EPYC).", "Our DFT code, r²SCAN single point with band energies, 2 runs (8 atoms, 128 k-points): 7 s (bands at 4 k-points) and 11 s (bands at 18 k-points) on 4 vCPUs.", "Our DFT code, r²SCAN DFPT Γ-point phonons, permittivity and Born charges with their ground state (8 atoms, 100 k-points, further k-points of its own for the field's response): 27 s on 16 vCPUs (AMD EPYC).", "Our DFT code, r²SCAN DFPT Γ-point phonons with their ground state (8 atoms, 384 k-points): 41 s on 16 vCPUs (AMD EPYC).", "pydefect, finite-size charge corrections, 12 runs: 2 to 4 s each on 4 vCPUs, summing to 33 s.", "Its runs, timed or not, include those on the perfect crystal, and any on an element, but not those behind its hull of competing phases."]}}